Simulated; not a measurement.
{"formula": "Sc2ZrN3", "space_group": "Immm", "property": "relaxed structure and formation energy", "method": {"name": "r²SCAN", "program": "dft", "known_error": "On compounds other than oxides and halides in our tests, it missed measured formation enthalpies by 0.06 eV per atom and volumes by 1.6% on average. Its competing phases and elements may have used any of our builds. Put on one zero, their energies agreed within 0.13 meV per atom in nine of ten, but about one magnetic run in fifty ended in another state."}, "notes": ["A learned potential took the relaxation's first steps, and DFT finished it. No distortion of lower symmetry was looked for, except any that an order of spins or orbitals brings, so the crystal may be unstable against one.", "The hull is built from a list of measured and predicted phases of these elements, in the same method. Most of those were relaxed by a learned potential and then loosely by DFT, which in a few left the potential's cell as it was.", "In our tests the cohesive energies of 22 transition metals missed by 0.4 eV per atom on average, and a compound carries its elements' errors in proportion.", "The states at the Fermi level are averaged over about 0.1 eV.", "A label such as N1 counts that element's sites, in the structure's order.", "The formation energy is relative to hcp Sc (ferromagnetic in r²SCAN, unlike the real metal; the moments lower that metal by about 40 meV per Sc atom), ω-Zr (lower in r²SCAN than its usual form) and N₂ molecules.", "Our list of phases has no other structure of this formula, so none was compared."], "structure": {"cell": {"a": 3.202, "b": 4.521, "c": 9.598}, "sites": [["Sc", "4i", 0, 0, 0.3322], ["Zr", "2a", 0, 0, 0], ["N", "2d", 0.5, 0, 0.5], ["N", "4j", 0.5, 0, 0.1659]], "relaxed_in": "r²SCAN", "before_relaxation": {"source": "a calculated one from the Alexandria database", "space_group": "Immm", "cell": {"a": 3.217, "b": 4.554, "c": 9.638}, "sites": [["Sc", "4i", 0, 0, 0.3322], ["Zr", "2a", 0, 0, 0], ["N", "2d", 0.5, 0, 0.5], ["N", "4j", 0.5, 0, 0.1667]]}}, "values": {"formation_energy_eV_per_atom": -2.145, "energy_above_hull_meV_per_atom": 0, "cohesive_energy_eV_per_atom": 6.83, "band_gap_eV": 0.0, "states_at_fermi_level_per_eV_per_atom": 0.19, "unenhanced_sommerfeld_coefficient_mJ_per_K2_per_mol_of_atoms": 0.45, "density_g_per_cm3": 5.33, "volume_Å3_per_atom": 11.58, "magnetic_order": "none", "dimensions_of_bonding": 3, "is_polar": false, "nearest_neighbours_Å": {"Sc–N": 2.26, "Zr–N": 2.26}, "neighbours": {"Sc": "6 N (4 at 2.26 and 2 at 2.27 Å), 7 Sc (4 at 3.19, 2 at 3.20 and 1 at 3.22 Å) and 5 Zr (1 at 3.19 and 4 at 3.20 Å) [ScN₆ octahedron]", "Zr": "6 N at 2.26 Å, 10 Sc (2 at 3.19 and 8 at 3.20 Å) and 2 Zr at 3.20 Å [ZrN₆ octahedron]", "N1": "2 Zr at 2.26 Å and 4 Sc at 2.27 Å", "N2": "2 Zr at 2.26 Å and 4 Sc at 2.26 Å"}, "lowest_mixture_of_other_formulas": [{"formula": "Sc3ZrN4", "space_group": "Cmmm", "share_of_atoms": 0.667, "formation_energy_eV_per_atom": -2.163, "structure_is_from": "Alexandria"}, {"formula": "ScZrN2", "space_group": "P4/mmm", "share_of_atoms": 0.333, "formation_energy_eV_per_atom": -2.106, "structure_is_from": "OQMD"}], "energy_above_that_mixture_meV_per_atom": -1}, "notes_on_the_results": {"notes": ["Through its 6 N, Sc shares edges with 7 Sc and 5 Zr, and corners with 4 Sc (Sc–N–Sc 179 to 180°) and 2 Zr. Through its 6 N, Zr shares edges with 10 Sc and 2 Zr, and corners with 4 Sc and 2 Zr (Zr–N–Zr 180°).", "The relaxed crystal is itself among the listed phases, one from Alexandria.", "No lower state came from starting with parallel spins."]}, "run_times": {"relaxation_and_ground_state": ["The learned potential PET-MAD, first guess at the structure, which DFT may not use (6 atoms): 12 s on 4 vCPUs (Intel Xeon).", "r²SCAN single point, 5 runs (6 atoms): from 7 s (480 k-points, light settings) to 19 s (480 k-points, spin-polarised, light settings) on 4 vCPUs, summing to 54 s.", "r²SCAN relaxation (6 atoms, 540 k-points, 5 steps): 13 s on 4 vCPUs (AMD EPYC).", "r²SCAN relaxation (6 atoms, 1,280 k-points, 5 steps): 6 s on 16 vCPUs (AMD EPYC).", "r²SCAN single point with band energies (6 atoms, 576 k-points, bands at 478 k-points): 6 s on 16 vCPUs (AMD EPYC).", "Together these used 8.5 vCPU-minutes."]}}